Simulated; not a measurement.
{"formula": "BaNb2O6", "space_group": "Pbam", "property": "pair of antisites", "of": {"defect": "Ba and Nb on each other's sites", "ends_as": "another defect, in which an exchanged atom lies far from the site that it was given", "charge": 0}, "method": {"name": "r²SCAN supercell, relaxed in a fixed cell", "program": "dft", "known_error": "It wasn't checked against measurement; in seven tests a larger cell changed it by up to 0.34 eV, and may change it by more where the two atoms aren't neighbours or leave their sites."}, "notes": ["Two nearby atoms of unlike elements, from among Ba and Nb, were exchanged in a supercell of 108 atoms that repeats every 12.3 Å, and all atoms were relaxed in the fixed cell.", "Only the neutral defect was calculated, though in a crystal with a gap a charged one may cost less.", "The remaining notes are on the crystal's structure and ground state.", "A measured crystal that otherwise matches it is reported with a distortion to a lower symmetry, which the calculated one lacks.", "In a wide-gap oxide of Ti, V, Nb, Ta, Mo or W, the gap in r²SCAN is typically 0 to 15% below the measured edge of absorption, by our tests."], "caution": "Some of these results are doubtful; see the notes after them.", "values": {"energy_to_exchange_two_nearby_atoms_eV": 5.51}, "structure": {"cell": {"a": 6.13, "b": 10.47, "c": 3.897}, "sites": [["Ba", "2a", 0, 0, 0], ["Nb", "4h", 0.0447, 0.3483, 0.5], ["O", "4g", 0.0925, 0.3483, 0], ["O", "4h", 0.1136, 0.8048, 0.5], ["O", "4h", 0.1955, 0.5397, 0.5]], "relaxed_in": "r²SCAN", "starting_structure": "a measured one from the Crystallography Open Database"}, "ground_state": {"method": "r²SCAN", "program": "dft", "energy_above_hull_meV_per_atom": 0, "magnetic_order": "none"}, "notes_on_the_results": {"notes": ["The cheapest pair is Ba–Nb (4.18 Å), whose exchange takes 5.51 eV.", "The exchanged Nb ends 1.1 Å from the site that it was given, so the energy is that of what the swap turns into, and not of a plain pair of antisites. The distances that shorten by 0.4 Å or more, to under 3.6 Å, are 1 Nb–O from 2.73 to 1.72 Å, 2 Nb–O from 2.73 to 2.02 Å, 2 Nb–O from 2.91 to 2.14 Å, 2 Nb–Nb from 4.14 to 3.33 Å, 1 Nb–O from 3.69 to 2.38 Å, 2 Ba–O from 3.69 to 2.99 Å and 26 more, which may include new bonds. Besides, 1 Nb, 1 Ba and 1 O move by 0.8 to 2.2 Å.", "The crystal's gap in r²SCAN is 3.09 eV, and the swap leaves no level deep in it, and no free electrons or holes. Its empty levels lie down to about 0.1 eV under the conduction band.", "A learned potential (PET-OMat) finds the crystal itself ready to distort, which may be its own error, so DFT started from the undistorted crystal. Other minima weren't looked for, and one may be lower. Also relaxed: Ba–Nb (3.76 Å), 1.58 eV higher; Ba–Nb (4.14 Å), 1.77 eV higher.", "The remaining notes are on the crystal's structure and ground state.", "The crystal's relaxation began in space group P2_1/c with 18 atoms in the primitive cell, and ended within 0.03 Å of the higher symmetry of space group Pbam."]}, "run_times": {"this_property": ["The learned potential PET-OMat, relaxations of a supercell with an antisite pair (108 atoms, 3 defect positions): 2.2 min on 16 vCPUs (AMD EPYC).", "r²SCAN relaxation in a fixed cell, 4 runs (108 atoms, 6 k-points): from 7.9 min (6 steps) to 64 min (35 steps) on 16 vCPUs, summing to 2.8 h.", "r²SCAN single point, 8 runs (108 atoms): from 2.2 min (16 k-points) to 5.3 min (6 k-points, spin-polarised) on 16 vCPUs, summing to 29 min.", "r²SCAN single point, 2 runs (18 atoms): 5 s (36 k-points) and 9 s (96 k-points) on 4 vCPUs (AMD EPYC).", "Together these used 53 vCPU-hours.", "Its runs, timed or not, include those on the perfect crystal."]}}